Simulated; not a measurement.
{"formula": "Li4CaB10O16(OH)4", "space_group": "Pnc2", "property": "point defect", "of": {"defect": "Si on B's site", "site": ["B", "2b", 0.5, 0, 0.9676]}, "method": {"name": "r²SCAN supercell at one k-point, searched from several starting structures in PBEsol, corrected for its size, and set against HSE06's band edges", "program": "VASP 6.6.1, with our DFT code for the band edges and the permittivity, and pydefect 0.10.1 for the correction"}, "notes": ["The remaining notes are on the crystal's structure and ground state.", "The gap in r²SCAN is typically 20 to 30% too narrow, by our tests."], "caution": "Some of these results are doubtful; see the notes after them.", "values": {"host_band_gap_eV": 6.85, "stable_charges": null, "transition_levels": [{"charges": "+1/0", "above_valence_band_eV": null, "below_conduction_band_eV": null}], "formation_energy_with_fermi_level_at_valence_band_top_eV": {"+1": -2.02, "0": null}, "formation_energy_with_fermi_level_in_mid_gap_eV": 1.41, "growth_for_these_energies": {"favours_the_defect": "most", "chemical_potentials_from_elements_at_0_K_eV": {"Si": -5.42, "B": -3.77}, "in_equilibrium_with": ["H₂ gas at 1000 K and 1 bar", "solid CaB₃O₅(OH) from the Materials Project", "solid Ca₂B₈O₁₃(OH)₂ from the Materials Project", "solid CaB₃O₄(OH)₃ from the Materials Project", "solid CaSi₂B₂O₈ from the Materials Project"]}, "unpaired_electrons": {"+1": 0, "0": 1}}, "structure": {"cell": {"a": 8.284, "b": 8.793, "c": 9.335}, "sites": [["Li", "4c", 0.1767, 0.057, 0], ["Li", "4c", 0.3246, 0.5464, 0.1907], ["Ca", "2a", 0, 0, 0.372], ["H", "4c", 0.3194, 0.1211, 0.3649], ["H", "4c", 0.3147, 0.6475, 0.7686], ["B", "2a", 0, 0, 0.7206], ["B", "2b", 0.5, 0, 0.9676], ["B", "4c", 0.0714, 0.7484, 0.608], ["B", "4c", 0.1821, 0.225, 0.752], ["B", "4c", 0.3165, 0.7231, 0.4516], ["B", "4c", 0.4304, 0.2399, 0.0945], ["O", "4c", 0.0665, 0.1811, 0.1611], ["O", "4c", 0.0976, 0.5976, 0.1191], ["O", "4c", 0.1016, 0.0932, 0.8077], ["O", "4c", 0.1779, 0.6606, 0.5354], ["O", "4c", 0.2193, 0.1753, 0.3747], ["O", "4c", 0.2441, 0.6685, 0.8481], ["O", "4c", 0.3257, 0.1752, 0.6744], ["O", "4c", 0.3944, 0.0925, 0.0641], ["O", "4c", 0.399, 0.5996, 0.3815], ["O", "4c", 0.4277, 0.6935, 0.051]], "relaxed_in": "r²SCAN", "starting_structure": "a calculated one from the Materials Project"}, "ground_state": {"method": "r²SCAN", "program": "our DFT code", "energy_above_hull_meV_per_atom": 2, "magnetic_order": "none"}, "notes_on_the_results": {"notes": ["Charges from +1 to −1 were calculated, in a supercell of 156 atoms whose images lie 12.1 Å apart. There, at one mean-value k-point, away from Γ, VASP relaxed 14 defect structures with PBEsol, and then, with r²SCAN, the best at each charge that the defect held. A relaxation stops, often at its first step in the second functional, once it is predicted to gain under 4 meV more in the first or 8 meV in the second, and that gain is counted. One that runs out of steps may have up to 50 meV left. The size correction (after Kumagai and Oba) uses a static permittivity of 6.5 to 8.6 by axis. Of three sites it is on the one that is lowest at a charge of +1, by 0.10 and 0.51 eV in PBEsol. Its other charges were started only there, and on another site its levels may differ. Of the six sites that B has, only three were calculated.", "Aligned by the mean electrostatic potential, HSE06's valence-band top lies 0.86 eV below r²SCAN's, and its conduction-band bottom 0.39 eV above r²SCAN's, whose gap is 5.60 eV with the supercell's settings. Unless it is said below, a deep level stays put while those edges move, so its depth changes by that edge's shift.", "At a charge of +1, it has 4 O at 1.61 to 1.64 Å, where B had 4 O at 1.45 to 1.50 Å. At a charge of −1, it has 4 O at 1.60 to 1.65 Å, where B had 4 O at 1.45 to 1.50 Å, and one H atom has moved 1.6 Å off its site.", "These energies put the crystal 2 meV per atom above its competing phases of other formulas, which is within the functional's error, so it is taken as level with them, which narrows the chemical potentials' range or fixes them.", "The following capture's numbers are only for information, and aren't settled, since the energy of one of its two charges isn't. At a charge of 0 the defect can capture a hole from the valence-band top, which frees 4.99 eV. The atoms then move, by 3.0 amu^½ Å in mass-weighted distance, and give 2.58 eV to phonons, so the emission peaks at 2.41 eV. Of that relaxation, 0.44 eV is the correction for the cell's size, mostly for the ions' polarisation beyond it. The motion and its forces are only those within the cell. By the forces that set off that motion, the phonons' mean energy is 107 meV, and so the Huang–Rhys factor is 24. That makes the band 1.24 eV wide at half its height in the cold, and 1.26 eV at 300 K. The two states' parabolas cross 0.56 eV up, which is the classical barrier to capture without light. Any error in HSE06's gap passes into these energies. This capture is at the level (+1/0), 4.99 eV above the valence-band top and 1.86 eV below the conduction-band bottom. That isn't among the levels above, since the state at a charge of 0 misses being stable by 0.45 eV where it comes nearest. In that state the electron traps itself. 40% of its orbital is on one B, with 46% in all on four O nearby. The B's 3 bonds to O, of 1.35 to 1.40 Å, lengthen by 0.08 Å. The B moves 0.44 Å out of the plane of those three. Farther out, one H at 2.73 Å moves most, by 1.05 Å.", "The charge 0 misses being stable by 0.45 eV. But its electron is taken to move with the conduction-band bottom from r²SCAN to HSE06, which adds 0.39 eV, while those at −1 aren't, in much the same structure. So it may be stable, and its energy and levels aren't settled. Whether a charge more negative than 0 is stable isn't known, since that turns on an energy that this method can't give.", "These numbers aren't settled, and are only for information. The charges that came out stable are +1 and −1. With the Fermi level at the valence-band top, the formation energy came out at 2.97 eV at a charge of 0 and 7.05 eV at −1. A localised carrier's energy is from an orbital of the distorted cell without it, and moves with its band edge from r²SCAN to HSE06. Counted from the valence-band top, the runs put the level (+1/−1) at 4.54 eV.", "H₂ and O₂ are taken as no richer than at 1000 K and 1 bar, and all else is at 0 K. With the Fermi level less than 2.02 eV above the valence-band top its energy is below zero, so it would form until it had pushed the Fermi level back.", "Only the nearest neighbours are listed, so longer bonds may be left out. HSE06 often makes so wide a gap too narrow, by a few tenths of an eV or, in the widest, by over 2 eV, so levels may lie further from one edge or both than is given, and one just inside the true gap may be missed. The edges' error also passes into the formation energies of charged states, and of those with a shallow or localised carrier."], "on_the_method": {"known_error": "Twenty donors' levels were 0.15 eV from measured ones on average, but the seven deeper than 0.1 eV were 0.4 off and the worst 1.4; formation energies were 0.5 eV off for Schottky and Frenkel pairs, nearly all in halides, and a like calculation of neutral oxygen vacancies was 0.8 eV off."}}, "run_times": {"this_property": ["Our DFT code, r²SCAN single point (78 atoms, 3×3×3 k-mesh): 28 s on 16 vCPUs (Intel Xeon).", "Our DFT code, HSE06 single point (78 atoms, 8 k-points): 5.0 min on 16 vCPUs (Intel Xeon).", "Our DFT code, r²SCAN single point with band energies (78 atoms, 36 k-points, bands at 4 k-points): 17 s on 16 vCPUs (AMD EPYC).", "Our DFT code, r²SCAN DFPT Γ-point phonons, permittivity and Born charges with their ground state (78 atoms, 3×3×3 k-mesh, further k-points of its own for the field's response): 13 min on 16 vCPUs (Intel Xeon).", "pydefect, finite-size charge corrections, 20 runs: 2 to 4 s each on 4 vCPUs, summing to 53 s.", "Its runs, timed or not, include those on the perfect crystal, and any on an element, but not those behind its hull of competing phases."]}}